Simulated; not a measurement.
{"formula": "Fe2CuAl", "space_group": "I4/mmm", "property": "magnetocrystalline anisotropy and orbital moments", "method": {"name": "r²SCAN with spin–orbit coupling, in the projected form, by second variation, summed by tetrahedra", "program": "dft", "known_error": "On 20 ferromagnetic metals in our tests, given their measured structures and orders, it had the measured easy direction for 16 and the anisotropy constant within a factor of two for 10, but another order can reverse its sign. r²SCAN has no unique form for spins that can tilt. On 60 random magnets with small cells, in the DFT code but with smearing, older PAW data and coarser k-meshes, the spin–orbit part in its multicollinear form, which we trust less, differed from the projected form's by a median of 21%, and had the other sign for 6. In the projected form, second variation came within 10% of self-consistent runs for 56 of the 58 of those that had both."}, "notes": ["The anisotropy field is 2K/M, the magnetic hardness is √(K/μ₀M²), and the bound on the energy product is for a coercivity as large as that field.", "The anisotropy is for 0 K, and includes the dipolar energy. We haven't tested the orbital moments against measurements.", "The remaining notes are on the crystal's structure and ground state.", "r²SCAN puts the magnetic metals Cr, Fe and Co too low in energy beside many of their compounds, so one that has been made can seem unstable, most of all where that element is among its competing phases.", "r²SCAN can give a metal moments that are too large, or that the real one lacks, and can choose the wrong order."], "structure": {"cell": {"a": 3.533, "c": 7.791}, "sites": [["Fe", "4d", 0, 0.5, 0.25], ["Cu", "2a", 0, 0, 0], ["Al", "2b", 0, 0, 0.5]], "relaxed_in": "r²SCAN", "starting_structure": "a calculated one from the Alexandria database"}, "values": {"anisotropy_constant_MJ_per_m3": 0.33, "anisotropy_energy_meV_per_magnetic_atom": 0.05, "easy_axis": "c", "direction_is_clear_of_the_k_point_error": true, "anisotropy_field_T": 0.68, "magnetic_hardness_parameter": 0.53, "bound_on_the_energy_product_kJ_per_m3": 292, "spin_magnetisation_T": 1.21, "orbital_moments_μB": {"spins along c": {"Fe": 0.047, "Cu": 0.005, "Al": 0.0}, "spins along a": {"Fe": 0.052, "Cu": 0.006, "Al": -0.003}}}, "measured": ["Measured on Fe2CuAl (F-43m): saturation moment per atom 0.825 μB (polycrystal, 5 K, SQUID magnetometry at 5 T)."], "ground_state": {"method": "r²SCAN", "program": "dft", "energy_above_hull_meV_per_atom": 49, "magnetic_order": "ferromagnetic"}, "notes_on_the_results": {"notes": ["Spin–orbit coupling is added to the collinear state by second variation. In r²SCAN the spin moments within atomic spheres are Fe 2.68, Cu 0.05, Al −0.10 μB.", "The easy axis is c. Spins at right angles to it, along a, cost 0.050 meV per magnetic atom more, so K = 0.330 MJ/m³, to within about 0.023 from the k-points and how they are summed.", "In meV per magnetic atom, the energy along a less that along c is made of +0.117 from spin–orbit coupling in second variation with smearing, +0.000 from removing the smearing and −0.067 from the dipolar fields between the atoms (without a sample's shape). Half the change in each element's spin–orbit energy is Fe +0.100, Cu +0.014, Al +0.000. That splits what two elements cause together equally between them, and would add up to the first part if second order were exact.", "Orbital moments are means over a site's atoms, projected on orthogonalised (Löwdin) atomic orbitals, in second variation, and positive where parallel to the atom's spin.", "The dipolar part is summed over the spin density of the run without spin–orbit coupling. It leaves out each atom's field on itself, taking an atom to be all the points that lie nearest to it. With touching spheres as the atoms, it would be −0.065 meV per magnetic atom, in place of −0.067.", "In its projected form, r²SCAN sees the spin density only along the direction that is being tested, so a tilt of the spins away from that direction has no exchange field.", "The finest k-mesh has 6,912 points. The directions' energies are summed on it by tetrahedra, which have no smearing but converge more slowly with the k-mesh. The density, the spin and orbital moments and the elements' shares have a Gaussian smearing of 0.1 eV. The PAW data and the cutoff, of 561 eV, are the defaults of the DFT code."]}, "run_times": {"this_property": ["r²SCAN single point (4 atoms, 864 k-points, spin-polarised): 21 s on 4 vCPUs (Intel Xeon).", "NumPy and SciPy, dipolar sum over the spin density: 3 s on 4 vCPUs (Intel Xeon).", "r²SCAN single point with force-theorem magnetic anisotropy, continued from the converged state (4 atoms, 864 k-points, 6,912-point k-mesh for the non-self-consistent bands, spin-polarised): 2.7 min on 4 vCPUs (Intel Xeon).", "Together these used 12 vCPU-minutes."]}}